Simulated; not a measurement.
{"formula": "SrAgIn", "space_group": "Pnma", "property": "electric field gradients and quadrupole couplings", "method": {"name": "r²SCAN", "program": "dft", "known_error": "In our tests on 74 crystals, 83 quadrupole couplings of various elements lay typically 10% from the measured ones, and within 25% four times in five, though small ones can be far off."}, "notes": ["The gradients are for atoms at rest. Vzz is the tensor's principal value of largest size. A coupling is the size of eQVzz/h, for the isotope's tabulated quadrupole moment Q (Stone, IAEA, INDC(NDS)-0833, 2021).", "Spin–orbit coupling is left out, which can move the gradients at and beside In. In our tests it moved some heavy elements' by next to nothing, and Bi's in Bi₂Se₃ by over half."], "caution": "Some of these results are doubtful; see the notes after them.", "values": {"sites": {"Sr": {"Vzz_1e21_V_per_m2": 2.75, "asymmetry": 0.02, "isotope": "87Sr", "quadrupole_coupling_size_MHz": 20.3, "highest_NQR_line_MHz": 3.38}, "Ag": {"Vzz_1e21_V_per_m2": 9.57, "asymmetry": 0.13}, "In": {"Vzz_1e21_V_per_m2": -7.68, "asymmetry": 0.69, "Vzz_axis": "at 59° to its shortest bond (to Ag)", "isotope": "115In", "quadrupole_coupling_size_MHz": 143, "highest_NQR_line_MHz": 22.9}}}, "structure": {"cell": {"a": 7.771, "b": 4.846, "c": 8.647}, "sites": [["Sr", "4c", 0.0268, 0.25, 0.1847], ["Ag", "4c", 0.2851, 0.25, 0.882], ["In", "4c", 0.1545, 0.25, 0.564]], "relaxed_in": "r²SCAN", "starting_structure": "a calculated one from the Open Quantum Materials Database"}, "ground_state": {"method": "r²SCAN", "program": "dft", "energy_above_hull_meV_per_atom": 16, "magnetic_order": "none"}, "notes_on_the_results": {"notes": ["By Löwdin's projections, In's p orbital along the axis of Vzz holds 0.94 electrons, and the two across it 0.76 each on average. These counts move charge from anions to cations, so they compare only between sites with like neighbours, and to about 0.03 electron. In our tests an imbalance of under 0.2 electron followed the gradient poorly.", "At Sr and Ag, a coarser mesh of k-points may change the gradient by up to a quarter, or by 0.04 × 10²¹ V/m² where it is small.", "The remaining notes are on the crystal's structure and ground state.", "The crystal lies 16 meV per atom above another structure of this formula, one from OQMD in space group Imm2."]}, "run_times": {"this_property": ["r²SCAN single point with electric field gradients, 2 runs (12 atoms): 6 s (280 k-points) and 10 s (600 k-points) on 16 vCPUs (AMD EPYC).", "r²SCAN single point (12 atoms, 280 k-points): 20 s on 16 vCPUs (Intel Xeon).", "Together these used 9.6 vCPU-minutes."]}}